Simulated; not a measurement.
{"series": "Capture at the levels of As_Ga in wurtzite GaN", "what_changes": "the charge", "about": "These values are gathered from the members' own records, and the series may have further members that aren't given here. A pair of members is compared in the methods that have both. The methods disagree on it if two put it in opposite orders, each by more than any stated margin, and it's otherwise too close to tell if one is within that margin. Signs are counted likewise. A percentage is null where the mean size is within the margin. Agreement between methods doesn't show that they're right.", "quantities": [{"quantity": "the level above the valence band, in eV", "methods_and_checks": ["DFT, in supercells of 120 to 224 sites, with the screened hybrid HSE06, r²SCAN with 1/ε∞ of exact exchange (DD-r²SCAN), the middle-range hybrid HISS and plain r²SCAN. Each has its own band edges and its own curves, along the line between the two charges' minima. A small v is a vacancy. HSE06's levels passed their lab check, missing 55 measured ones, mostly in Si, Ge and GaN, by 0.13 eV on average (10% of the gap), while HISS's and r²SCAN's failed it. HSE06's differences within a host missed by 0.14 eV, nearly their own mean size, its only three in oxides were about 0.4 eV too shallow, and no gate oxide or silicon nitride was checked."], "members": [{"member": "(+2/+1)", "note": "+1 is never the stable charge.", "HSE06": 3.01, "DD-r²SCAN": 3.17, "HISS": 3.52, "r²SCAN": 2.26}, {"member": "(+1/0)", "note": "+1 is never the stable charge. Its own record has further notes.", "HSE06": 2.44, "DD-r²SCAN": 2.68, "HISS": 2.79, "r²SCAN": 1.93}], "agreement": {"margin": 0.03, "all methods": {"on_each_member's_sign": {"disagree": 0}, "on_each_pair's_order": {"disagree": 0}}, "DD-r²SCAN against HSE06": {"on_each_member's_sign": {"disagree": 0}, "on_each_pair's_order": {"disagree": 0}, "mean_absolute_difference_as_percent_of_the_mean_size": 7.3, "mean_absolute_difference_in_changes_between_members_as_percent_of_their_mean_size": 14.0}, "HISS against HSE06": {"on_each_member's_sign": {"disagree": 0}, "on_each_pair's_order": {"disagree": 0}, "mean_difference": 0.43, "mean_absolute_difference_as_percent_of_the_mean_size": 15.8, "mean_absolute_difference_in_changes_between_members_as_percent_of_their_mean_size": 28.1}, "r²SCAN against HSE06": {"on_each_member's_sign": {"disagree": 0}, "on_each_pair's_order": {"disagree": 0}, "mean_difference": -0.63, "mean_absolute_difference_as_percent_of_the_mean_size": 23.1, "mean_absolute_difference_in_changes_between_members_as_percent_of_their_mean_size": 42.1}}}, {"quantity": "the mean of the two charges' relaxation energies, in eV", "methods_and_checks": ["DFT, in supercells of 120 to 224 sites, with the screened hybrid HSE06, r²SCAN with 1/ε∞ of exact exchange (DD-r²SCAN), the middle-range hybrid HISS and plain r²SCAN. Each has its own band edges and its own curves, along the line between the two charges' minima. A small v is a vacancy. These missed their lab check: 20 in HSE06, mostly in GaN, were too large by 0.17 eV on average (53% of their mean), as an offset and not a factor, though changes within a host were good to 28%."], "members": [{"member": "(+2/+1)", "note": "+1 is never the stable charge. HSE06's, DD-r²SCAN's, HISS's and r²SCAN's rest on an extended curve.", "HSE06": 1.14, "DD-r²SCAN": 1.37, "HISS": 1.64, "r²SCAN": 1.06}, {"member": "(+1/0)", "note": "+1 is never the stable charge. Its own record has further notes. r²SCAN's rests on an extended curve.", "HSE06": 1.16, "DD-r²SCAN": 1.19, "HISS": 1.29, "r²SCAN": 1.03}], "agreement": {"margin": 0.03, "all methods": {"on_each_member's_sign": {"disagree": 0}, "on_each_pair's_order": {"agree": 0, "disagree": 0}}, "DD-r²SCAN against HSE06": {"on_each_member's_sign": {"disagree": 0}, "on_each_pair's_order": {"agree": 0, "disagree": 0}, "mean_difference": 0.13, "mean_absolute_difference_as_percent_of_the_mean_size": 11.3, "mean_absolute_difference_in_changes_between_members_as_percent_of_their_mean_size": null}, "HISS against HSE06": {"on_each_member's_sign": {"disagree": 0}, "on_each_pair's_order": {"agree": 0, "disagree": 0}, "mean_difference": 0.315, "mean_absolute_difference_as_percent_of_the_mean_size": 27.4, "mean_absolute_difference_in_changes_between_members_as_percent_of_their_mean_size": null}, "r²SCAN against HSE06": {"on_each_member's_sign": {"disagree": 0}, "on_each_pair's_order": {"agree": 0, "disagree": 0}, "mean_difference": -0.105, "mean_absolute_difference_as_percent_of_the_mean_size": 9.1, "mean_absolute_difference_in_changes_between_members_as_percent_of_their_mean_size": null}}}, {"quantity": "the classical barrier to capturing an electron, in eV, where the level is in the gap and the curves give one under 2.5", "methods_and_checks": ["DFT, in supercells of 120 to 224 sites, with the screened hybrid HSE06, r²SCAN with 1/ε∞ of exact exchange (DD-r²SCAN), the middle-range hybrid HISS and plain r²SCAN. Each has its own band edges and its own curves, along the line between the two charges' minima. A small v is a vacancy. These missed their lab check: half of 16 in HSE06 were 0.12 to 2.3 eV where the measured activation energy is under 0.09, so a high one doesn't show that the real capture is slow."], "members": [{"member": "(+2/+1)", "note": "+1 is never the stable charge. HSE06's, DD-r²SCAN's, HISS's and r²SCAN's rest on an extended curve."}, {"member": "(+1/0)", "note": "+1 is never the stable charge. Its own record has further notes. HISS's rests on an extended curve.", "HSE06": 0.02, "DD-r²SCAN": 0.0, "HISS": 0.0, "r²SCAN": 0.07}]}, {"quantity": "the classical barrier to capturing a hole, in eV, where the level is in the gap and the curves give one under 2.5", "methods_and_checks": ["DFT, in supercells of 120 to 224 sites, with the screened hybrid HSE06, r²SCAN with 1/ε∞ of exact exchange (DD-r²SCAN), the middle-range hybrid HISS and plain r²SCAN. Each has its own band edges and its own curves, along the line between the two charges' minima. A small v is a vacancy. These missed their lab check: half of 16 in HSE06 were 0.12 to 2.3 eV where the measured activation energy is under 0.09, so a high one doesn't show that the real capture is slow."], "members": [{"member": "(+2/+1)", "note": "+1 is never the stable charge."}, {"member": "(+1/0)", "note": "+1 is never the stable charge. Its own record has further notes. HSE06's, DD-r²SCAN's, HISS's and r²SCAN's rest on an extended curve."}]}]}